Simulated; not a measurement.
{"series": "A film of a wurtzite-type crystal (0001), 8 cation planes thick, at the polar bulk's lattice, between Pt(111) electrodes, with 1/3 N removed for each outermost cation at the top face", "what_changes": "the film", "about": "These values are gathered from the members' own records, and the series may have further members that aren't given here. A pair of members is compared in the methods that have both. The methods disagree on it if two put it in opposite orders, each by more than any stated margin, and it's otherwise too close to tell if one is within that margin. Signs are counted likewise. A percentage is null where the mean size is within the margin. Agreement between methods doesn't show that they're right.", "quantities": [{"quantity": "the electron barrier at the top electrode, with the polarisation pointing towards it, with HSE06's band edges, in eV", "methods_and_checks": ["Each is a shorted, periodic stack at 0 K, relaxed in r²SCAN+rVV10 in VASP from one domain, with interfaces that the learned potential PET-MAD proposed. The other methods are single points on that structure. The electrodes are strained onto the film, by amounts and in cells that can differ between members. An alloy is one ordered arrangement. A stack with an electrode of pure Fe, Co or Ni has collinear spin, and any other has no spin, even if it's magnetic. A barrier is the distance from the Fermi level to the film's band edge, extrapolated to its outermost cations along the straight line of the electrostatic potential at its middle's atoms, whose slope is the field. In a polar (001) fluorite that line is fitted with a tail from each face, which falls to 31% a plane, so its field is the one that the middle would have without the faces' distortions. The values with HSE06's edges are r²SCAN+rVV10's, moved by HSE06's shift of the edge in the film's bulk, so for one bulk their changes are r²SCAN+rVV10's own. These ideal interfaces miss our marks against measured ones, which are rough, oxidised and full of defects. Our 52 barriers with HSE06's edges are a mean of 0.6 eV (28%) off, counting three that we couldn't calculate as wholly wrong, and their changes between electrodes 0.47 eV (94%), with 71% of signs right. In GaN the Fermi level always came out too near the valence band, by up to 1.2 eV. In our own tests, HSE06 in the whole stack differed from its edges alone by a mean of 0.15 eV, and by up to 0.7 (25%). An electrode twice as thick moved two stacks' barriers by up to 0.07 eV (3%), and Quantum ESPRESSO matched VASP's PBEsol barriers to a mean of 0.01 eV (under 1%). Faces of nearly the same energy can have very different barriers, and the search can miss a lower one. Between HfO₂, Hf₀.₅Zr₀.₅O₂ and ZrO₂ on one electrode, beyond the usual shift between those films, 30% of the barriers differed by over 0.25 eV (14% of their mean), and the worst by 2.5 eV, which can reverse the change on switching. So such a difference may come from the face that was found, and not from the film or electrode."], "members": [{"member": "AlN", "note": "Its cell has 25 Å², with an electrode strained by up to 3%. It has doubts on a distorted electrode.", "HSE06's edges on r²SCAN+rVV10's line-up": 1.5}, {"member": "Al₀.₆₇Sc₀.₃₃N", "note": "Its cell has 28 Å², with an electrode strained by up to 2%. It has doubts on a band edge that may pin a lower method.", "HSE06's edges on r²SCAN+rVV10's line-up": 0.66}]}, {"quantity": "the electron barrier at the top electrode, with the polarisation pointing towards it, in eV", "methods_and_checks": ["Each is a shorted, periodic stack at 0 K, relaxed in r²SCAN+rVV10 in VASP from one domain, with interfaces that the learned potential PET-MAD proposed. The other methods are single points on that structure. The electrodes are strained onto the film, by amounts and in cells that can differ between members. An alloy is one ordered arrangement. A stack with an electrode of pure Fe, Co or Ni has collinear spin, and any other has no spin, even if it's magnetic. A barrier is the distance from the Fermi level to the film's band edge, extrapolated to its outermost cations along the straight line of the electrostatic potential at its middle's atoms, whose slope is the field. In a polar (001) fluorite that line is fitted with a tail from each face, which falls to 31% a plane, so its field is the one that the middle would have without the faces' distortions. These ideal interfaces miss our marks against measured ones, which are rough, oxidised and full of defects. Our 52 barriers with HSE06's edges are a mean of 0.6 eV (28%) off, counting three that we couldn't calculate as wholly wrong, and their changes between electrodes 0.47 eV (94%), with 71% of signs right. In GaN the Fermi level always came out too near the valence band, by up to 1.2 eV. In our own tests, HSE06 in the whole stack differed from its edges alone by a mean of 0.15 eV, and by up to 0.7 (25%). An electrode twice as thick moved two stacks' barriers by up to 0.07 eV (3%), and Quantum ESPRESSO matched VASP's PBEsol barriers to a mean of 0.01 eV (under 1%). Faces of nearly the same energy can have very different barriers, and the search can miss a lower one. Between HfO₂, Hf₀.₅Zr₀.₅O₂ and ZrO₂ on one electrode, beyond the usual shift between those films, 30% of the barriers differed by over 0.25 eV (14% of their mean), and the worst by 2.5 eV, which can reverse the change on switching. So such a difference may come from the face that was found, and not from the film or electrode."], "members": [{"member": "AlN", "note": "Its cell has 25 Å², with an electrode strained by up to 3%. It has doubts on a distorted electrode.", "r²SCAN+rVV10": 1.41, "PBEsol": 1.09, "LDA": 1.15, "RPBE": 1.15, "TASK": 1.96}, {"member": "Al₀.₆₇Sc₀.₃₃N", "note": "Its cell has 28 Å², with an electrode strained by up to 2%. It has doubts on a band edge that may pin a lower method.", "r²SCAN+rVV10": 0.32, "PBEsol": 0.13, "LDA": 0.06, "RPBE": 0.19, "TASK": 0.61}], "agreement": {"margin": 0.05, "all methods": {"on_each_member's_sign": {"agree": 2, "disagree": 0}, "on_each_pair's_order": {"agree": 1, "disagree": 0}}, "PBEsol against r²SCAN+rVV10": {"on_each_member's_sign": {"agree": 2, "disagree": 0}, "on_each_pair's_order": {"agree": 1, "disagree": 0}, "mean_difference": -0.255, "mean_absolute_difference_as_percent_of_the_mean_size": 29.5, "mean_absolute_difference_in_changes_between_members_as_percent_of_their_mean_size": 11.9}, "LDA against r²SCAN+rVV10": {"on_each_member's_sign": {"agree": 2, "disagree": 0}, "on_each_pair's_order": {"agree": 1, "disagree": 0}, "mean_difference": -0.26, "mean_absolute_difference_as_percent_of_the_mean_size": 30.1, "mean_absolute_difference_in_changes_between_members_as_percent_of_their_mean_size": 0.0}, "RPBE against r²SCAN+rVV10": {"on_each_member's_sign": {"agree": 2, "disagree": 0}, "on_each_pair's_order": {"agree": 1, "disagree": 0}, "mean_difference": -0.195, "mean_absolute_difference_as_percent_of_the_mean_size": 22.5, "mean_absolute_difference_in_changes_between_members_as_percent_of_their_mean_size": 11.9}, "TASK against r²SCAN+rVV10": {"on_each_member's_sign": {"agree": 2, "disagree": 0}, "on_each_pair's_order": {"agree": 1, "disagree": 0}, "mean_difference": 0.42, "mean_absolute_difference_as_percent_of_the_mean_size": 48.6, "mean_absolute_difference_in_changes_between_members_as_percent_of_their_mean_size": 23.9}}}, {"quantity": "the electron barrier at the top electrode, with the polarisation pointing away from it, with HSE06's band edges, in eV", "methods_and_checks": ["Each is a shorted, periodic stack at 0 K, relaxed in r²SCAN+rVV10 in VASP from one domain, with interfaces that the learned potential PET-MAD proposed. The other methods are single points on that structure. The electrodes are strained onto the film, by amounts and in cells that can differ between members. An alloy is one ordered arrangement. A stack with an electrode of pure Fe, Co or Ni has collinear spin, and any other has no spin, even if it's magnetic. A barrier is the distance from the Fermi level to the film's band edge, extrapolated to its outermost cations along the straight line of the electrostatic potential at its middle's atoms, whose slope is the field. In a polar (001) fluorite that line is fitted with a tail from each face, which falls to 31% a plane, so its field is the one that the middle would have without the faces' distortions. The values with HSE06's edges are r²SCAN+rVV10's, moved by HSE06's shift of the edge in the film's bulk, so for one bulk their changes are r²SCAN+rVV10's own. These ideal interfaces miss our marks against measured ones, which are rough, oxidised and full of defects. Our 52 barriers with HSE06's edges are a mean of 0.6 eV (28%) off, counting three that we couldn't calculate as wholly wrong, and their changes between electrodes 0.47 eV (94%), with 71% of signs right. In GaN the Fermi level always came out too near the valence band, by up to 1.2 eV. In our own tests, HSE06 in the whole stack differed from its edges alone by a mean of 0.15 eV, and by up to 0.7 (25%). An electrode twice as thick moved two stacks' barriers by up to 0.07 eV (3%), and Quantum ESPRESSO matched VASP's PBEsol barriers to a mean of 0.01 eV (under 1%). Faces of nearly the same energy can have very different barriers, and the search can miss a lower one. Between HfO₂, Hf₀.₅Zr₀.₅O₂ and ZrO₂ on one electrode, beyond the usual shift between those films, 30% of the barriers differed by over 0.25 eV (14% of their mean), and the worst by 2.5 eV, which can reverse the change on switching. So such a difference may come from the face that was found, and not from the film or electrode."], "members": [{"member": "AlN", "note": "Its cell has 25 Å², with an electrode strained by up to 3%. It has doubts on a distorted electrode.", "HSE06's edges on r²SCAN+rVV10's line-up": 2.99}, {"member": "Al₀.₆₇Sc₀.₃₃N", "note": "Its cell has 28 Å², with an electrode strained by up to 2%. It has doubts on a band edge that may pin a lower method.", "HSE06's edges on r²SCAN+rVV10's line-up": 1.97}]}, {"quantity": "the electron barrier at the top electrode, with the polarisation pointing away from it, in eV", "methods_and_checks": ["Each is a shorted, periodic stack at 0 K, relaxed in r²SCAN+rVV10 in VASP from one domain, with interfaces that the learned potential PET-MAD proposed. The other methods are single points on that structure. The electrodes are strained onto the film, by amounts and in cells that can differ between members. An alloy is one ordered arrangement. A stack with an electrode of pure Fe, Co or Ni has collinear spin, and any other has no spin, even if it's magnetic. A barrier is the distance from the Fermi level to the film's band edge, extrapolated to its outermost cations along the straight line of the electrostatic potential at its middle's atoms, whose slope is the field. In a polar (001) fluorite that line is fitted with a tail from each face, which falls to 31% a plane, so its field is the one that the middle would have without the faces' distortions. These ideal interfaces miss our marks against measured ones, which are rough, oxidised and full of defects. Our 52 barriers with HSE06's edges are a mean of 0.6 eV (28%) off, counting three that we couldn't calculate as wholly wrong, and their changes between electrodes 0.47 eV (94%), with 71% of signs right. In GaN the Fermi level always came out too near the valence band, by up to 1.2 eV. In our own tests, HSE06 in the whole stack differed from its edges alone by a mean of 0.15 eV, and by up to 0.7 (25%). An electrode twice as thick moved two stacks' barriers by up to 0.07 eV (3%), and Quantum ESPRESSO matched VASP's PBEsol barriers to a mean of 0.01 eV (under 1%). Faces of nearly the same energy can have very different barriers, and the search can miss a lower one. Between HfO₂, Hf₀.₅Zr₀.₅O₂ and ZrO₂ on one electrode, beyond the usual shift between those films, 30% of the barriers differed by over 0.25 eV (14% of their mean), and the worst by 2.5 eV, which can reverse the change on switching. So such a difference may come from the face that was found, and not from the film or electrode."], "members": [{"member": "AlN", "note": "Its cell has 25 Å², with an electrode strained by up to 3%. It has doubts on a distorted electrode.", "r²SCAN+rVV10": 2.9, "PBEsol": 2.43, "LDA": 2.52, "RPBE": 2.5, "TASK": 3.72}, {"member": "Al₀.₆₇Sc₀.₃₃N", "note": "Its cell has 28 Å², with an electrode strained by up to 2%. It has doubts on a band edge that may pin a lower method.", "r²SCAN+rVV10": 1.63, "PBEsol": 1.34, "LDA": 1.31, "RPBE": 1.45, "TASK": 2.06}], "agreement": {"margin": 0.05, "all methods": {"on_each_member's_sign": {"agree": 2, "disagree": 0}, "on_each_pair's_order": {"agree": 1, "disagree": 0}}, "PBEsol against r²SCAN+rVV10": {"on_each_member's_sign": {"agree": 2, "disagree": 0}, "on_each_pair's_order": {"agree": 1, "disagree": 0}, "mean_difference": -0.38, "mean_absolute_difference_as_percent_of_the_mean_size": 16.8, "mean_absolute_difference_in_changes_between_members_as_percent_of_their_mean_size": 14.2}, "LDA against r²SCAN+rVV10": {"on_each_member's_sign": {"agree": 2, "disagree": 0}, "on_each_pair's_order": {"agree": 1, "disagree": 0}, "mean_difference": -0.35, "mean_absolute_difference_as_percent_of_the_mean_size": 15.5, "mean_absolute_difference_in_changes_between_members_as_percent_of_their_mean_size": 4.7}, "RPBE against r²SCAN+rVV10": {"on_each_member's_sign": {"agree": 2, "disagree": 0}, "on_each_pair's_order": {"agree": 1, "disagree": 0}, "mean_difference": -0.29, "mean_absolute_difference_as_percent_of_the_mean_size": 12.8, "mean_absolute_difference_in_changes_between_members_as_percent_of_their_mean_size": 17.3}, "TASK against r²SCAN+rVV10": {"on_each_member's_sign": {"agree": 2, "disagree": 0}, "on_each_pair's_order": {"agree": 1, "disagree": 0}, "mean_difference": 0.625, "mean_absolute_difference_as_percent_of_the_mean_size": 27.6, "mean_absolute_difference_in_changes_between_members_as_percent_of_their_mean_size": 30.7}}}, {"quantity": "the upward polarisation in the film's middle, as a share of the bulk's at the same strain, after relaxing from the upward state", "methods_and_checks": ["Each is a shorted, periodic stack at 0 K, relaxed in r²SCAN+rVV10 in VASP from one domain, with interfaces that the learned potential PET-MAD proposed. The other methods are single points on that structure. The electrodes are strained onto the film, by amounts and in cells that can differ between members. An alloy is one ordered arrangement. A stack with an electrode of pure Fe, Co or Ni has collinear spin, and any other has no spin, even if it's magnetic. The barriers' changes on switching also miss our mark. Eight are a mean of 0.7 eV (130%) from measured ones, which is worse than guessing no change. SrRuO₃'s screening length on BaTiO₃ is 2.1 and 3.4 times two measured ones. An electrode twice as thick moved two stacks' changes by 0.05 eV (14 and 10%). Faces of nearly the same energy can have very different barriers, and the search can miss a lower one. Between HfO₂, Hf₀.₅Zr₀.₅O₂ and ZrO₂ on one electrode, beyond the usual shift between those films, 30% of the barriers differed by over 0.25 eV (14% of their mean), and the worst by 2.5 eV, which can reverse the change on switching. So such a difference may come from the face that was found, and not from the film or electrode."], "members": [{"member": "AlN", "note": "Its cell has 25 Å², with an electrode strained by up to 3%. It has doubts on a distorted electrode.", "r²SCAN+rVV10": 0.96}, {"member": "Al₀.₆₇Sc₀.₃₃N", "note": "Its cell has 28 Å², with an electrode strained by up to 2%. It has doubts on a band edge that may pin a lower method.", "r²SCAN+rVV10": 0.91}]}, {"quantity": "the downward polarisation in the film's middle, as a share of the bulk's at the same strain, after relaxing from the downward state", "methods_and_checks": ["Each is a shorted, periodic stack at 0 K, relaxed in r²SCAN+rVV10 in VASP from one domain, with interfaces that the learned potential PET-MAD proposed. The other methods are single points on that structure. The electrodes are strained onto the film, by amounts and in cells that can differ between members. An alloy is one ordered arrangement. A stack with an electrode of pure Fe, Co or Ni has collinear spin, and any other has no spin, even if it's magnetic. The barriers' changes on switching also miss our mark. Eight are a mean of 0.7 eV (130%) from measured ones, which is worse than guessing no change. SrRuO₃'s screening length on BaTiO₃ is 2.1 and 3.4 times two measured ones. An electrode twice as thick moved two stacks' changes by 0.05 eV (14 and 10%). Faces of nearly the same energy can have very different barriers, and the search can miss a lower one. Between HfO₂, Hf₀.₅Zr₀.₅O₂ and ZrO₂ on one electrode, beyond the usual shift between those films, 30% of the barriers differed by over 0.25 eV (14% of their mean), and the worst by 2.5 eV, which can reverse the change on switching. So such a difference may come from the face that was found, and not from the film or electrode."], "members": [{"member": "AlN", "note": "Its cell has 25 Å², with an electrode strained by up to 3%. It has doubts on a distorted electrode.", "r²SCAN+rVV10": 1.01}, {"member": "Al₀.₆₇Sc₀.₃₃N", "note": "Its cell has 28 Å², with an electrode strained by up to 2%. It has doubts on a band edge that may pin a lower method.", "r²SCAN+rVV10": 1.03}]}, {"quantity": "the top electrode's electron barrier with the polarisation pointing away from it, less that with it pointing towards it, in eV", "methods_and_checks": ["Each is a shorted, periodic stack at 0 K, relaxed in r²SCAN+rVV10 in VASP from one domain, with interfaces that the learned potential PET-MAD proposed. The other methods are single points on that structure. The electrodes are strained onto the film, by amounts and in cells that can differ between members. An alloy is one ordered arrangement. A stack with an electrode of pure Fe, Co or Ni has collinear spin, and any other has no spin, even if it's magnetic. A barrier is the distance from the Fermi level to the film's band edge, extrapolated to its outermost cations along the straight line of the electrostatic potential at its middle's atoms, whose slope is the field. In a polar (001) fluorite that line is fitted with a tail from each face, which falls to 31% a plane, so its field is the one that the middle would have without the faces' distortions. A cubic electrode on a perovskite starts from one registry in both polarities, and otherwise each polarity has its own lowest interfaces. A change in their bonding can outweigh the imperfect screening, and reverse the sign. The barriers' changes on switching also miss our mark. Eight are a mean of 0.7 eV (130%) from measured ones, which is worse than guessing no change. SrRuO₃'s screening length on BaTiO₃ is 2.1 and 3.4 times two measured ones. An electrode twice as thick moved two stacks' changes by 0.05 eV (14 and 10%). Faces of nearly the same energy can have very different barriers, and the search can miss a lower one. Between HfO₂, Hf₀.₅Zr₀.₅O₂ and ZrO₂ on one electrode, beyond the usual shift between those films, 30% of the barriers differed by over 0.25 eV (14% of their mean), and the worst by 2.5 eV, which can reverse the change on switching. So such a difference may come from the face that was found, and not from the film or electrode."], "members": [{"member": "AlN", "note": "Its cell has 25 Å², with an electrode strained by up to 3%. It has doubts on a distorted electrode.", "r²SCAN+rVV10": 1.49, "PBEsol": 1.34, "LDA": 1.37, "RPBE": 1.35, "TASK": 1.76}, {"member": "Al₀.₆₇Sc₀.₃₃N", "note": "Its cell has 28 Å², with an electrode strained by up to 2%. It has doubts on a band edge that may pin a lower method.", "r²SCAN+rVV10": 1.31, "PBEsol": 1.21, "LDA": 1.24, "RPBE": 1.26, "TASK": 1.45}], "agreement": {"margin": 0.05, "all methods": {"on_each_member's_sign": {"agree": 2, "disagree": 0}, "on_each_pair's_order": {"agree": 1, "disagree": 0}}, "PBEsol against r²SCAN+rVV10": {"on_each_member's_sign": {"agree": 2, "disagree": 0}, "on_each_pair's_order": {"agree": 1, "disagree": 0}, "mean_difference": -0.125, "mean_absolute_difference_as_percent_of_the_mean_size": 8.9, "mean_absolute_difference_in_changes_between_members_as_percent_of_their_mean_size": 27.8}, "LDA against r²SCAN+rVV10": {"on_each_member's_sign": {"agree": 2, "disagree": 0}, "on_each_pair's_order": {"agree": 1, "disagree": 0}, "mean_difference": -0.095, "mean_absolute_difference_as_percent_of_the_mean_size": 6.8, "mean_absolute_difference_in_changes_between_members_as_percent_of_their_mean_size": 27.8}, "RPBE against r²SCAN+rVV10": {"on_each_member's_sign": {"agree": 2, "disagree": 0}, "on_each_pair's_order": {"agree": 1, "disagree": 0}, "mean_difference": -0.095, "mean_absolute_difference_as_percent_of_the_mean_size": 6.8, "mean_absolute_difference_in_changes_between_members_as_percent_of_their_mean_size": 50.0}, "TASK against r²SCAN+rVV10": {"on_each_member's_sign": {"agree": 2, "disagree": 0}, "on_each_pair's_order": {"agree": 1, "disagree": 0}, "mean_difference": 0.205, "mean_absolute_difference_as_percent_of_the_mean_size": 14.6, "mean_absolute_difference_in_changes_between_members_as_percent_of_their_mean_size": 72.2}}}, {"quantity": "the top electrode's effective screening length, in Å", "methods_and_checks": ["Each is a shorted, periodic stack at 0 K, relaxed in r²SCAN+rVV10 in VASP from one domain, with interfaces that the learned potential PET-MAD proposed. The other methods are single points on that structure. The electrodes are strained onto the film, by amounts and in cells that can differ between members. An alloy is one ordered arrangement. A stack with an electrode of pure Fe, Co or Ni has collinear spin, and any other has no spin, even if it's magnetic. A barrier is the distance from the Fermi level to the film's band edge, extrapolated to its outermost cations along the straight line of the electrostatic potential at its middle's atoms, whose slope is the field. In a polar (001) fluorite that line is fitted with a tail from each face, which falls to 31% a plane, so its field is the one that the middle would have without the faces' distortions. The effective screening length is ε₀ times the barrier's change on switching, over the displacement field's. A cubic electrode on a perovskite starts from one registry in both polarities, and otherwise each polarity has its own lowest interfaces. A change in their bonding can outweigh the imperfect screening, and reverse the sign. The barriers' changes on switching also miss our mark. Eight are a mean of 0.7 eV (130%) from measured ones, which is worse than guessing no change. SrRuO₃'s screening length on BaTiO₃ is 2.1 and 3.4 times two measured ones. An electrode twice as thick moved two stacks' changes by 0.05 eV (14 and 10%). Faces of nearly the same energy can have very different barriers, and the search can miss a lower one. Between HfO₂, Hf₀.₅Zr₀.₅O₂ and ZrO₂ on one electrode, beyond the usual shift between those films, 30% of the barriers differed by over 0.25 eV (14% of their mean), and the worst by 2.5 eV, which can reverse the change on switching. So such a difference may come from the face that was found, and not from the film or electrode."], "members": [{"member": "AlN", "note": "Its cell has 25 Å², with an electrode strained by up to 3%. It has doubts on a distorted electrode.", "r²SCAN+rVV10": 0.05}, {"member": "Al₀.₆₇Sc₀.₃₃N", "note": "Its cell has 28 Å², with an electrode strained by up to 2%. It has doubts on a band edge that may pin a lower method.", "r²SCAN+rVV10": 0.057}]}, {"quantity": "the built-in voltage, as the top's electron barrier less the bottom's at no displacement field, in V", "methods_and_checks": ["Each is a shorted, periodic stack at 0 K, relaxed in r²SCAN+rVV10 in VASP from one domain, with interfaces that the learned potential PET-MAD proposed. The other methods are single points on that structure. The electrodes are strained onto the film, by amounts and in cells that can differ between members. An alloy is one ordered arrangement. A stack with an electrode of pure Fe, Co or Ni has collinear spin, and any other has no spin, even if it's magnetic. A barrier is the distance from the Fermi level to the film's band edge, extrapolated to its outermost cations along the straight line of the electrostatic potential at its middle's atoms, whose slope is the field. In a polar (001) fluorite that line is fitted with a tail from each face, which falls to 31% a plane, so its field is the one that the middle would have without the faces' distortions. The four built-in voltages that we checked against measurements were a mean of 1.3 V (about 190%) off, and two had the wrong sign. Faces of nearly the same energy can have very different barriers, and the search can miss a lower one. Between HfO₂, Hf₀.₅Zr₀.₅O₂ and ZrO₂ on one electrode, beyond the usual shift between those films, 30% of the barriers differed by over 0.25 eV (14% of their mean), and the worst by 2.5 eV, which can reverse the change on switching. So such a difference may come from the face that was found, and not from the film or electrode."], "members": [{"member": "AlN", "note": "Its cell has 25 Å², with an electrode strained by up to 3%. It has doubts on a distorted electrode.", "r²SCAN+rVV10": -1.3, "PBEsol": -1.19, "LDA": -1.21, "RPBE": -1.19, "TASK": -1.53}, {"member": "Al₀.₆₇Sc₀.₃₃N", "note": "Its cell has 28 Å², with an electrode strained by up to 2%. It has doubts on a band edge that may pin a lower method.", "r²SCAN+rVV10": -0.99, "PBEsol": -0.91, "LDA": -0.92, "RPBE": -0.92, "TASK": -1.13}], "agreement": {"margin": 0.05, "all methods": {"on_each_member's_sign": {"agree": 2, "disagree": 0}, "on_each_pair's_order": {"agree": 1, "disagree": 0}}, "PBEsol against r²SCAN+rVV10": {"on_each_member's_sign": {"agree": 2, "disagree": 0}, "on_each_pair's_order": {"agree": 1, "disagree": 0}, "mean_difference": 0.095, "mean_absolute_difference_as_percent_of_the_mean_size": 8.3, "mean_absolute_difference_in_changes_between_members_as_percent_of_their_mean_size": 9.7}, "LDA against r²SCAN+rVV10": {"on_each_member's_sign": {"agree": 2, "disagree": 0}, "on_each_pair's_order": {"agree": 1, "disagree": 0}, "mean_difference": 0.08, "mean_absolute_difference_as_percent_of_the_mean_size": 7.0, "mean_absolute_difference_in_changes_between_members_as_percent_of_their_mean_size": 6.5}, "RPBE against r²SCAN+rVV10": {"on_each_member's_sign": {"agree": 2, "disagree": 0}, "on_each_pair's_order": {"agree": 1, "disagree": 0}, "mean_difference": 0.09, "mean_absolute_difference_as_percent_of_the_mean_size": 7.9, "mean_absolute_difference_in_changes_between_members_as_percent_of_their_mean_size": 12.9}, "TASK against r²SCAN+rVV10": {"on_each_member's_sign": {"agree": 2, "disagree": 0}, "on_each_pair's_order": {"agree": 1, "disagree": 0}, "mean_difference": -0.185, "mean_absolute_difference_as_percent_of_the_mean_size": 16.2, "mean_absolute_difference_in_changes_between_members_as_percent_of_their_mean_size": 29.0}}}, {"quantity": "the energy polarised upwards less downwards, in J/m²", "methods_and_checks": ["Each is a shorted, periodic stack at 0 K, relaxed in r²SCAN+rVV10 in VASP from one domain, with interfaces that the learned potential PET-MAD proposed. The other methods are single points on that structure. The electrodes are strained onto the film, by amounts and in cells that can differ between members. An alloy is one ordered arrangement. A stack with an electrode of pure Fe, Co or Ni has collinear spin, and any other has no spin, even if it's magnetic. These energies have no measured values to be checked against. Faces of nearly the same energy can have very different barriers, and the search can miss a lower one. Between HfO₂, Hf₀.₅Zr₀.₅O₂ and ZrO₂ on one electrode, beyond the usual shift between those films, 30% of the barriers differed by over 0.25 eV (14% of their mean), and the worst by 2.5 eV, which can reverse the change on switching. So such a difference may come from the face that was found, and not from the film or electrode."], "members": [{"member": "AlN", "note": "Its cell has 25 Å², with an electrode strained by up to 3%. It has doubts on a distorted electrode.", "r²SCAN+rVV10": 0.83, "PBEsol": 0.73, "LDA": 0.67, "RPBE": 0.91}, {"member": "Al₀.₆₇Sc₀.₃₃N", "note": "Its cell has 28 Å², with an electrode strained by up to 2%. It has doubts on a band edge that may pin a lower method.", "r²SCAN+rVV10": 0.58, "PBEsol": 0.49, "LDA": 0.43, "RPBE": 0.62}], "agreement": {"margin": 0.03, "all methods": {"on_each_member's_sign": {"agree": 2, "disagree": 0}, "on_each_pair's_order": {"agree": 1, "disagree": 0}}, "PBEsol against r²SCAN+rVV10": {"on_each_member's_sign": {"agree": 2, "disagree": 0}, "on_each_pair's_order": {"agree": 1, "disagree": 0}, "mean_difference": -0.095, "mean_absolute_difference_as_percent_of_the_mean_size": 13.5, "mean_absolute_difference_in_changes_between_members_as_percent_of_their_mean_size": 4.0}, "LDA against r²SCAN+rVV10": {"on_each_member's_sign": {"agree": 2, "disagree": 0}, "on_each_pair's_order": {"agree": 1, "disagree": 0}, "mean_difference": -0.155, "mean_absolute_difference_as_percent_of_the_mean_size": 22.0, "mean_absolute_difference_in_changes_between_members_as_percent_of_their_mean_size": 4.0}, "RPBE against r²SCAN+rVV10": {"on_each_member's_sign": {"agree": 2, "disagree": 0}, "on_each_pair's_order": {"agree": 1, "disagree": 0}, "mean_difference": 0.06, "mean_absolute_difference_as_percent_of_the_mean_size": 8.5, "mean_absolute_difference_in_changes_between_members_as_percent_of_their_mean_size": 16.0}}}, {"quantity": "the energy of the change, with the film polarised upwards, in eV for each atom or OH added, removed or replaced, against the gases' molecules", "methods_and_checks": ["Each is a shorted, periodic stack at 0 K, relaxed in r²SCAN+rVV10 in VASP from one domain, with interfaces that the learned potential PET-MAD proposed. The other methods are single points on that structure. The electrodes are strained onto the film, by amounts and in cells that can differ between members. An alloy is one ordered arrangement. A stack with an electrode of pure Fe, Co or Ni has collinear spin, and any other has no spin, even if it's magnetic. These energies have no measured values to be checked against. Faces of nearly the same energy can have very different barriers, and the search can miss a lower one. Between HfO₂, Hf₀.₅Zr₀.₅O₂ and ZrO₂ on one electrode, beyond the usual shift between those films, 30% of the barriers differed by over 0.25 eV (14% of their mean), and the worst by 2.5 eV, which can reverse the change on switching. So such a difference may come from the face that was found, and not from the film or electrode."], "members": [{"member": "AlN", "note": "Its cell has 25 Å², with an electrode strained by up to 3%. It has doubts on a distorted electrode.", "r²SCAN+rVV10": 3.1, "PBEsol": 2.88, "LDA": 3.21, "RPBE": 2.29}, {"member": "Al₀.₆₇Sc₀.₃₃N", "note": "Its cell has 28 Å², with an electrode strained by up to 2%. It has doubts on a band edge that may pin a lower method.", "r²SCAN+rVV10": 2.31, "PBEsol": 1.93, "LDA": 2.17, "RPBE": 1.68}], "agreement": {"margin": 0.05, "all methods": {"on_each_member's_sign": {"agree": 2, "disagree": 0}, "on_each_pair's_order": {"agree": 1, "disagree": 0}}, "PBEsol against r²SCAN+rVV10": {"on_each_member's_sign": {"agree": 2, "disagree": 0}, "on_each_pair's_order": {"agree": 1, "disagree": 0}, "mean_difference": -0.3, "mean_absolute_difference_as_percent_of_the_mean_size": 11.1, "mean_absolute_difference_in_changes_between_members_as_percent_of_their_mean_size": 20.3}, "LDA against r²SCAN+rVV10": {"on_each_member's_sign": {"agree": 2, "disagree": 0}, "on_each_pair's_order": {"agree": 1, "disagree": 0}, "mean_difference": -0.015, "mean_absolute_difference_as_percent_of_the_mean_size": 4.6, "mean_absolute_difference_in_changes_between_members_as_percent_of_their_mean_size": 31.6}, "RPBE against r²SCAN+rVV10": {"on_each_member's_sign": {"agree": 2, "disagree": 0}, "on_each_pair's_order": {"agree": 1, "disagree": 0}, "mean_difference": -0.72, "mean_absolute_difference_as_percent_of_the_mean_size": 26.6, "mean_absolute_difference_in_changes_between_members_as_percent_of_their_mean_size": 22.8}}}, {"quantity": "the energy of the change, with the film polarised downwards, in eV for each atom or OH added, removed or replaced, against the gases' molecules", "methods_and_checks": ["Each is a shorted, periodic stack at 0 K, relaxed in r²SCAN+rVV10 in VASP from one domain, with interfaces that the learned potential PET-MAD proposed. The other methods are single points on that structure. The electrodes are strained onto the film, by amounts and in cells that can differ between members. An alloy is one ordered arrangement. A stack with an electrode of pure Fe, Co or Ni has collinear spin, and any other has no spin, even if it's magnetic. These energies have no measured values to be checked against. Faces of nearly the same energy can have very different barriers, and the search can miss a lower one. Between HfO₂, Hf₀.₅Zr₀.₅O₂ and ZrO₂ on one electrode, beyond the usual shift between those films, 30% of the barriers differed by over 0.25 eV (14% of their mean), and the worst by 2.5 eV, which can reverse the change on switching. So such a difference may come from the face that was found, and not from the film or electrode."], "members": [{"member": "AlN", "note": "Its cell has 25 Å², with an electrode strained by up to 3%. It has doubts on a distorted electrode.", "r²SCAN+rVV10": 1.8, "PBEsol": 1.75, "LDA": 2.16, "RPBE": 0.86}, {"member": "Al₀.₆₇Sc₀.₃₃N", "note": "Its cell has 28 Å², with an electrode strained by up to 2%. It has doubts on a band edge that may pin a lower method.", "r²SCAN+rVV10": 1.3, "PBEsol": 1.09, "LDA": 1.43, "RPBE": 0.61}], "agreement": {"margin": 0.05, "all methods": {"on_each_member's_sign": {"agree": 2, "disagree": 0}, "on_each_pair's_order": {"agree": 1, "disagree": 0}}, "PBEsol against r²SCAN+rVV10": {"on_each_member's_sign": {"agree": 2, "disagree": 0}, "on_each_pair's_order": {"agree": 1, "disagree": 0}, "mean_difference": -0.13, "mean_absolute_difference_as_percent_of_the_mean_size": 8.4, "mean_absolute_difference_in_changes_between_members_as_percent_of_their_mean_size": 32.0}, "LDA against r²SCAN+rVV10": {"on_each_member's_sign": {"agree": 2, "disagree": 0}, "on_each_pair's_order": {"agree": 1, "disagree": 0}, "mean_difference": 0.245, "mean_absolute_difference_as_percent_of_the_mean_size": 15.8, "mean_absolute_difference_in_changes_between_members_as_percent_of_their_mean_size": 46.0}, "RPBE against r²SCAN+rVV10": {"on_each_member's_sign": {"agree": 2, "disagree": 0}, "on_each_pair's_order": {"agree": 1, "disagree": 0}, "mean_difference": -0.815, "mean_absolute_difference_as_percent_of_the_mean_size": 52.6, "mean_absolute_difference_in_changes_between_members_as_percent_of_their_mean_size": 50.0}}}]}